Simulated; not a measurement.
{"material": "amorphous SiO₂/largely crystalline HfO₂ with an oxide layer of 75% Dy and 25% Ta", "family": "dipole layers between amorphous silica and largely crystalline hafnia", "design": {"dopant": "Dy", "codopant": "Ta", "share": 25}, "added_cations_1e14_per_cm2": {"Dy": 5.44, "Ta": 1.81}, "method": "Learned potentials made this structure. NEP89 quenched the two films, and PET-MAD relaxed them, and then, with every mass set to 25 u, melted the middle of the stack at 5000 K, held it at 3200 K for 4.5 ps, cooled it to 1400 K in 9 ps and then to 100 K, and relaxed it. r²SCAN in our DFT code at 500 eV (PAW, Γ point, dipole correction) then relaxed it for up to 12 steps, towards 0.12 eV/Å. Atoms tagged 0 stayed where the potentials put them, and those tagged 2 moved as one body. The undoped stacks' and crystalline oxides' values were calculated beforehand in our DFT code, with the same PAW files. A threshold shift is the vacuum step of a blank, which is the same stack with a layer of HfO₂, less this stack's. The learned potential is poor for open 4f shells, so it melted Y in place of Dy, and only the DFT relaxation tells the two apart. There Dy is trivalent, with its 4f electrons held in the core, so their levels are left out of the gap.", "check_against_measurements": "This method missed its check: for six elements, differences between mean shifts were 0.32 V off, where 0.25 was allowed and predicting no change gives 0.44. That supports a large change's direction, and not its size. The other quantities are unchecked. Measured with Dy alone, in other stacks: about −0.25 V from a 1 nm cap, of which an unknown share reached the interface (Van Elshocht et al., Journal of Vacuum Science and Technology B 27, 209, 2009).", "limits": "There is no silicon channel, gate metal or fixed charge, and the layer was put at the interface by hand. The potentials have no explicit long-range electrostatics. PET-MAD's energies favour large dipoles more than r²SCAN's do, so it probably exaggerates differences between layers. The slab's free faces can set its gap. The melt's height is fixed by an assumed volume for each oxide, which the added thickness mostly repeats.", "note": "This is one small glass. Its step scatters from glass to glass by 0.6 to 1.2 V, depending on the layer, so only the mean of many is a prediction. A state's shares are as our DFT code divides it among the atoms, and another division would give other shares.", "caution": "Some of these results are doubtful; see the notes after them.", "zero_of_the_shifts": "The blank only adds HfO₂ to HfO₂, which should shift nothing, yet its vacuum step lies 0.26 ± 0.05 V from that of the stack with no layer, for an unknown cause. So the zero of these shifts is unsure by about that much, and those from the blank were mostly more negative than the measured ones.", "threshold_shift_of_all_cells_V": {"mean": -0.302, "standard_error": 0.072, "cells": 127, "mean_from_the_stack_with_no_layer": -0.039}, "r2SCAN": {"vacuum_step_hafnia_less_silica_eV": -1.224, "slab_gap_eV": 4.066, "highest_filled_state_shares": {"Si": 0.02, "O": 0.96, "Hf": 0.01, "Ta": 0.0, "Dy": 0.01}, "lowest_empty_state_shares": {"Si": 0.01, "O": 0.4, "Hf": 0.1, "Ta": 0.45, "Dy": 0.05}, "threshold_shift_V": -0.868, "largest_force_left_eV_per_angstrom": 0.186, "dopants": {"Dy": {"effective_coordination_number": 5.31, "oxygen_bond_angstrom": 2.276, "share_of_its_oxygens_on_Si": 0.29, "share_of_its_oxygens_on_Hf": 0.64}, "Ta": {"effective_coordination_number": 5.32, "oxygen_bond_angstrom": 1.975, "share_of_its_oxygens_on_Si": 0.27, "share_of_its_oxygens_on_Hf": 0.45}}, "Si_O_Si_bridges": 44, "oxygens_on_one_Si": 8, "O_O_bonds": 0}, "structure_from_the_learned_potentials": {"cell_angstrom": [10.5, 10.5, 29.0], "elements": "Si O Si Si Si O O O O Si O O Si O O O O O Si O O Si O O Si Si O Si O Si O O O O Si O O Si O Si O O O Si Si O Si Si Si O Si O O O Si O O O O O O O O Si O O O O O Si O O O Hf Hf Hf Hf Hf Hf O Hf O Hf O O O O O Hf Hf O O O O Hf O O O Hf O O O O O Hf O O O O Hf Hf Hf Hf O O O O O O O O Hf O Hf O O O Hf O O O O Hf O O O O Hf O Hf O O Hf O Ta O O Dy O O O O Dy Dy O O O Dy Dy O O O O Ta Dy O", "tags": "1111011000111011111000110010011000100100011110010011110001100100001101111212212111112121222112222111121212112122121122111121122111221122222212221111111111111111111111", "positions_angstrom": [[8.438, 9.548, 13.288], [8.945, 10.145, 11.828], [6.366, 7.786, 11.722], [2.343, 7.405, 9.289], [8.864, 7.868, 6.166], [10.228, 1.968, 11.579], [1.41, 6.475, 10.242], [5.533, 2.681, 6.504], [7.373, 4.471, 5.864], [2.384, 2.802, 8.719], [2.716, 8.719, 10.123], [9.336, 3.966, 10.15], [5.173, 5.063, 11.598], [10.433, 10.126, 8.395], [4.667, 10.25, 10.422], [8.72, 1.142, 9.613], [9.629, 7.743, 9.974], [3.257, 1.736, 9.545], [8.195, 7.428, 9.275], [9.747, 3.645, 5.215], [7.304, 3.575, 8.308], [9.928, 2.061, 5.595], [6.24, 6.174, 12.128], [0.689, 0.256, 14.096], [4.35, 5.27, 8.624], [6.373, 3.944, 7.014], [3.67, 5.074, 12.231], [0.784, 9.171, 7.383], [3.167, 4.187, 8.505], [2.386, 4.191, 12.733], [9.9, 6.1, 12.058], [6.188, 0.344, 5.485], [8.029, 0.079, 7.33], [1.421, 7.861, 8.068], [0.179, 3.26, 10.715], [2.064, 2.247, 7.256], [4.922, 0.519, 7.838], [6.051, 2.079, 11.663], [10.311, 8.581, 6.246], [8.949, 4.845, 5.997], [3.718, 6.763, 8.703], [1.656, 4.884, 14.025], [7.154, 8.585, 12.885], [8.53, 4.506, 8.861], [4.665, 0.961, 9.386], [1.906, 10.106, 6.699], [2.13, 1.106, 6.123], [8.888, 1.123, 11.221], [5.07, 1.144, 6.338], [5.334, 5.141, 7.355], [3.722, 9.239, 11.253], [4.783, 8.122, 11.741], [5.752, 1.958, 10.077], [7.843, 5.861, 9.362], [7.746, 10.481, 5.725], [3.649, 1.097, 5.539], [9.071, 6.394, 5.492], [5.133, 5.027, 10.007], [5.857, 3.675, 12.12], [9.815, 1.931, 7.224], [0.899, 1.515, 5.124], [2.924, 9.789, 12.556], [9.45, 4.824, 7.554], [9.256, 0.728, 8.163], [8.181, 7.773, 7.651], [7.981, 8.925, 5.285], [2.892, 2.831, 13.499], [7.65, 1.948, 11.881], [8.751, 1.072, 5.008], [0.154, 7.128, 11.108], [7.026, 8.062, 10.246], [0.946, 2.882, 9.374], [1.724, 6.564, 20.399], [7.099, 9.187, 23.563], [3.557, 3.86, 19.712], [8.849, 6.603, 22.464], [5.346, 1.351, 22.462], [1.191, 6.581, 16.819], [5.347, 6.601, 22.465], [9.044, 6.857, 20.413], [6.758, 2.67, 19.828], [2.256, 9.034, 20.224], [7.221, 7.367, 19.654], [8.218, 0.265, 14.295], [1.846, 10.482, 23.933], [5.275, 1.242, 20.354], [0.102, 5.194, 21.985], [2.147, 1.495, 20.268], [0.098, 9.19, 23.564], [1.847, 6.601, 22.469], [0.094, 10.444, 21.98], [0.138, 6.874, 18.549], [7.019, 5.306, 15.571], [3.596, 10.439, 21.978], [0.098, 3.938, 23.566], [7.099, 2.464, 22.174], [1.845, 2.788, 23.989], [1.417, 2.398, 16.118], [5.621, 2.142, 16.903], [8.926, 4.237, 19.069], [4.688, 0.448, 16.053], [8.849, 8.039, 23.991], [9.14, 3.674, 14.143], [5.347, 10.48, 23.935], [8.132, 4.7, 17.201], [0.099, 7.72, 22.174], [7.16, 6.292, 18.01], [3.908, 2.711, 18.133], [8.846, 10.48, 23.939], [3.518, 7.454, 19.599], [8.849, 1.352, 22.464], [3.598, 9.188, 23.562], [0.399, 8.376, 20.012], [1.847, 8.041, 23.992], [5.343, 3.832, 20.483], [5.369, 7.08, 20.378], [7.1, 10.438, 21.978], [3.597, 7.714, 22.177], [2.742, 5.389, 16.46], [6.767, 1.237, 18.292], [2.723, 0.17, 17.938], [2.676, 3.695, 15.468], [0.097, 2.472, 22.171], [3.598, 0.17, 19.826], [4.724, 3.531, 15.553], [7.098, 7.714, 22.175], [8.844, 5.23, 23.936], [0.008, 5.176, 19.806], [3.877, 5.599, 18.797], [1.406, 3.925, 19.229], [5.348, 2.788, 23.988], [3.594, 5.187, 21.982], [8.576, 0.33, 18.722], [2.681, 9.362, 15.178], [7.095, 5.188, 21.98], [3.597, 2.465, 22.175], [5.346, 5.229, 23.938], [3.596, 3.936, 23.566], [8.849, 2.789, 23.991], [1.845, 1.353, 22.46], [4.845, 7.84, 16.405], [5.348, 8.039, 23.989], [7.098, 3.936, 23.564], [1.847, 5.231, 23.945], [1.068, 8.986, 13.824], [2.481, 7.894, 17.7], [9.997, 5.345, 16.444], [6.995, 3.675, 14.193], [0.924, 7.428, 15.063], [7.402, 2.569, 15.947], [0.894, 8.238, 12.074], [7.699, 9.07, 18.982], [5.132, 5.731, 16.855], [1.164, 1.671, 18.24], [10.408, 9.979, 19.061], [9.63, 1.319, 17.317], [4.508, 9.083, 18.785], [3.597, 0.733, 14.017], [9.635, 1.678, 15.147], [6.407, 3.779, 18.024], [9.599, 8.568, 13.896], [1.291, 4.022, 11.592], [8.552, 1.565, 20.266], [3.736, 9.289, 16.806], [9.99, 5.676, 14.122], [5.276, 1.266, 12.786]]}, "structure_after_r2SCAN": {"cell_angstrom": [10.5, 10.5, 29.0], "elements": "Si O Si Si Si O O O O Si O O Si O O O O O Si O O Si O O Si Si O Si O Si O O O O Si O O Si O Si O O O Si Si O Si Si Si O Si O O O Si O O O O O O O O Si O O O O O Si O O O Hf Hf Hf Hf Hf Hf O Hf O Hf O O O O O Hf Hf O O O O Hf O O O Hf O O O O O Hf O O O O Hf Hf Hf Hf O O O O O O O O Hf O Hf O O O Hf O O O O Hf O O O O Hf O Hf O O Hf O Ta O O Dy O O O O Dy Dy O O O Dy Dy O O O O Ta Dy O", "tags": "1111011000111011111000110010011000100100011110010011110001100100001101111212212111112121222112222111121212112122121122111121122111221122222212221111111111111111111111", "positions_angstrom": [[8.562, 9.508, 13.275], [8.973, 10.141, 11.79], [6.433, 7.797, 11.747], [2.344, 7.394, 9.289], [8.864, 7.868, 6.166], [10.2, 1.989, 11.612], [1.374, 6.462, 10.2], [5.533, 2.681, 6.504], [7.373, 4.471, 5.864], [2.384, 2.802, 8.719], [2.777, 8.659, 10.161], [9.327, 3.954, 10.146], [5.202, 5.092, 11.509], [10.433, 10.126, 8.395], [4.702, 10.214, 10.348], [8.722, 1.158, 9.609], [9.635, 7.812, 9.911], [3.275, 1.745, 9.543], [8.196, 7.44, 9.266], [9.747, 3.645, 5.215], [7.304, 3.575, 8.308], [9.928, 2.061, 5.595], [6.288, 6.164, 12.118], [0.819, 0.435, 13.93], [4.35, 5.27, 8.624], [6.373, 3.944, 7.014], [3.662, 5.321, 11.949], [0.784, 9.171, 7.383], [3.167, 4.187, 8.505], [2.437, 4.462, 12.62], [9.83, 6.188, 11.988], [6.188, 0.344, 5.485], [8.029, 0.079, 7.33], [1.421, 7.861, 8.068], [0.171, 3.286, 10.748], [2.064, 2.247, 7.256], [4.922, 0.519, 7.838], [6.032, 2.095, 11.678], [10.311, 8.581, 6.246], [8.949, 4.845, 5.997], [3.718, 6.763, 8.703], [1.866, 5.211, 13.937], [7.315, 8.488, 12.899], [8.528, 4.507, 8.859], [4.689, 0.977, 9.382], [1.906, 10.106, 6.699], [2.13, 1.106, 6.123], [8.869, 1.129, 11.216], [5.07, 1.144, 6.338], [5.334, 5.141, 7.355], [3.786, 9.254, 11.252], [4.868, 8.202, 11.843], [5.779, 1.964, 10.074], [7.872, 5.87, 9.378], [7.746, 10.481, 5.725], [3.649, 1.097, 5.539], [9.071, 6.394, 5.492], [5.252, 5.022, 9.927], [5.835, 3.706, 12.098], [9.815, 1.931, 7.224], [0.899, 1.515, 5.124], [2.923, 9.872, 12.492], [9.45, 4.824, 7.554], [9.256, 0.728, 8.163], [8.181, 7.773, 7.651], [7.981, 8.925, 5.285], [3.177, 3.204, 13.333], [7.641, 1.952, 11.902], [8.751, 1.072, 5.008], [0.137, 7.175, 11.049], [7.027, 8.065, 10.245], [0.97, 2.879, 9.428], [2.052, 7.238, 20.097], [7.496, 9.914, 23.25], [3.904, 4.289, 19.34], [9.246, 7.33, 22.151], [5.743, 2.078, 22.148], [1.671, 6.967, 16.672], [5.744, 7.328, 22.152], [9.424, 7.585, 20.112], [7.24, 3.406, 19.403], [2.615, 9.693, 19.983], [7.583, 8.099, 19.429], [8.349, 0.207, 14.28], [2.242, 11.209, 23.619], [5.619, 1.976, 20.003], [0.499, 5.921, 21.671], [2.682, 2.336, 19.846], [0.495, 9.917, 23.25], [2.244, 7.328, 22.155], [0.491, 11.171, 21.666], [0.436, 7.453, 18.254], [7.842, 5.893, 15.257], [3.992, 11.166, 21.664], [0.495, 4.664, 23.252], [7.495, 3.191, 21.86], [2.242, 3.515, 23.676], [2.154, 2.594, 15.786], [6.011, 2.587, 16.422], [9.168, 4.874, 19.003], [4.914, 0.923, 15.775], [9.246, 8.766, 23.678], [9.455, 3.979, 13.928], [5.744, 11.207, 23.621], [8.603, 5.547, 17.091], [0.495, 8.447, 21.86], [7.478, 7.003, 17.8], [4.263, 3.493, 17.559], [9.242, 11.207, 23.625], [3.879, 8.019, 19.359], [9.246, 2.079, 22.15], [3.995, 9.914, 23.249], [0.786, 9.028, 19.644], [2.244, 8.768, 23.679], [5.771, 4.55, 19.918], [5.749, 7.699, 20.094], [7.496, 11.164, 21.665], [3.994, 8.44, 21.863], [3.24, 5.881, 16.174], [7.161, 1.903, 17.924], [3.102, 0.716, 17.71], [3.204, 4.126, 15.284], [0.494, 3.199, 21.857], [4.006, 0.768, 19.542], [5.253, 4.228, 15.185], [7.495, 8.441, 21.861], [9.241, 5.957, 23.622], [0.378, 5.811, 19.547], [4.163, 6.182, 18.554], [1.752, 4.647, 18.808], [5.744, 3.515, 23.674], [3.99, 5.914, 21.669], [8.964, 0.986, 18.383], [2.887, 9.716, 15.092], [7.492, 5.915, 21.666], [3.993, 3.192, 21.861], [5.742, 5.956, 23.624], [3.993, 4.663, 23.252], [9.246, 3.515, 23.678], [2.242, 2.08, 22.147], [5.151, 8.286, 16.241], [5.745, 8.766, 23.675], [7.494, 4.663, 23.25], [2.244, 5.958, 23.631], [1.268, 9.177, 13.643], [2.784, 8.445, 17.556], [10.524, 5.7, 16.379], [7.345, 4.323, 13.841], [1.293, 7.714, 14.921], [7.43, 2.615, 15.106], [0.932, 8.273, 11.978], [8.09, 9.752, 18.676], [5.485, 6.16, 16.695], [1.523, 2.168, 17.835], [10.831, 10.686, 18.711], [9.935, 1.962, 16.902], [4.894, 9.666, 18.555], [3.44, 1.07, 13.94], [9.611, 1.909, 14.723], [6.984, 4.337, 17.443], [9.798, 8.592, 13.835], [1.249, 4.082, 11.63], [8.958, 2.213, 19.926], [4.078, 9.766, 16.592], [10.176, 6.067, 14.099], [5.154, 1.23, 12.653]]}, "notes_on_the_results": {"known_limit": "Where our DFT code holds a lanthanide's 4f shell in the core, it uses pslibrary's PAW files with an added f projector. That projector was set by agreement with VASP, so a repeat in VASP isn't wholly independent. "}, "run_times": ["melt and quench of 2 cells with the learned potential PET-MAD, 64 runs (166 atoms): 2,088 to 6,981 s each on 4 vCPUs (AMD EPYC, Intel Xeon).", "r²SCAN relaxation in our DFT code, 127 runs (166 atoms): 126 to 1,321 s each on 16 vCPUs (AMD EPYC, Intel Xeon).", "HSE06 single point in our DFT code, 4 runs (166 atoms): 553 to 970 s each on 16 vCPUs (AMD EPYC, Intel Xeon)."]}